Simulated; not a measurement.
{"formula": "K3LiBe2H8", "space_group": "P-3m1", "property": "electric field gradients and quadrupole couplings", "method": {"name": "r²SCAN", "program": "dft", "known_error": "In our tests on 74 crystals, 83 quadrupole couplings of various elements lay typically 10% from the measured ones, and within 25% four times in five, though small ones can be far off."}, "notes": ["The gradients are for atoms at rest. Vzz is the tensor's principal value of largest size. A coupling is the size of eQVzz/h, for the isotope's tabulated quadrupole moment Q (Stone, IAEA, INDC(NDS)-0833, 2021). A site's number counts its element's sites in the structure's order.", "Our tests had no ²H.", "The remaining notes are on the crystal's structure and ground state.", "The gap in r²SCAN is typically 20 to 30% too narrow, by our tests."], "structure": {"cell": {"a": 5.341, "c": 7.157}, "sites": [["K", "1a", 0, 0, 0], ["K", "2d", "1/3", "2/3", 0.3089], ["Li", "1b", 0, 0, 0.5], ["Be", "2d", "1/3", "2/3", 0.7398], ["H", "2d", "1/3", "2/3", 0.939], ["H", "6i", 0.185, 0.815, 0.6665]], "relaxed_in": "r²SCAN", "starting_structure": "a calculated one, made by putting other elements into a structure from the Materials Project or the Crystallography Open Database and relaxing it with the learned potential PET-OMat"}, "values": {"sites": {"K1": {"Vzz_1e21_V_per_m2": -0.28, "asymmetry": 0.0, "isotope": "39K", "quadrupole_coupling_size_MHz": 0.415, "highest_NQR_line_MHz": 0.207}, "K2": {"Vzz_1e21_V_per_m2": 1.11, "asymmetry": 0.0, "isotope": "39K", "quadrupole_coupling_size_MHz": 1.62, "highest_NQR_line_MHz": 0.81}, "Li": {"Vzz_1e21_V_per_m2": 0.011, "asymmetry": 0.0, "Vzz_axis": "along c", "isotope": "7Li", "quadrupole_coupling_size_MHz": 0.011, "highest_NQR_line_MHz": 0.006}, "Be": {"Vzz_1e21_V_per_m2": -0.23, "asymmetry": 0.0, "isotope": "9Be", "quadrupole_coupling_size_MHz": 0.294, "highest_NQR_line_MHz": 0.147}, "H1": {"Vzz_1e21_V_per_m2": 0.97, "asymmetry": 0.0, "isotope": "2H", "quadrupole_coupling_size_MHz": 0.067, "highest_NQR_line_MHz": 0.05}, "H2": {"Vzz_1e21_V_per_m2": 0.82, "asymmetry": 0.11, "isotope": "2H", "quadrupole_coupling_size_MHz": 0.057, "highest_NQR_line_MHz": 0.044}}}, "ground_state": {"method": "r²SCAN", "program": "dft", "energy_above_hull_meV_per_atom": 12, "magnetic_order": "none"}, "run_times": {"this_property": ["r²SCAN single point with electric field gradients (14 atoms, 288 k-points): 9 s on 4 vCPUs (Intel Xeon)."]}}